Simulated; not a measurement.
{"formula": "LiSn2As2", "space_group": "R-3m", "property": "relaxed structure and ground state", "method": {"name": "r²SCAN", "program": "VASP 6.6.1", "in_general": "The crystal is relaxed with density functional theory in VASP, a plane-wave PAW code, using r²SCAN, a meta-GGA functional, with spin. DFT starts from a learned potential's guess (PET-MAD or PET-OMat) where that lies near the starting structure, and from the starting structure too where the guess goes far. A few collinear magnetic orders are tried wherever a moment survives, and the relaxation keeps the starting symmetry unless such an order lowers it. All this is at 0 K, for perfectly ordered crystals, without zero-point energy, spin–orbit coupling, a Hubbard U or long-range dispersion forces. VASP gives the energies, forces and stresses, and our own optimiser moves the atoms and the cell, with the stress corrected for the finite cutoff.", "caveats": ["Grey tin, the reference for Sn, really lies about 0.02 eV per atom below white tin, the metal (Mehl et al., arXiv:2010.07168), and r²SCAN makes that 0.13. So a metal's formation energy can be about 0.1 eV too high for each Sn atom, as our fit to measured intermetallics also finds, with a wide scatter. That changes its energy above competing phases only as far as elemental Sn is one of those competing phases.", "The real crystal has Sn in place of some of this Li. This is the ideal LiSn₂As₂."]}, "notes": ["Grey tin, the reference for Sn, really lies about 0.02 eV per atom below white tin, the metal (Mehl et al., arXiv:2010.07168), and r²SCAN makes that 0.13. So a metal's formation energy can be about 0.1 eV too high for each Sn atom, as our fit to measured intermetallics also finds, with a wide scatter. That changes its energy above competing phases only as far as elemental Sn is one of those competing phases."], "values": {"volume_Å3_per_atom": 23.83, "density_g_per_cm3": 5.49, "formation_energy_eV_per_atom": -0.295, "cohesive_energy_eV_per_atom": 3.04, "band_gap_eV": 0.0, "magnetic_order": "none"}, "structure": {"cell": {"a": 4.003, "c": 25.766}, "sites": [["Li", "3a", 0, 0, 0], ["Sn", "6c", 0, 0, 0.2145], ["As", "6c", 0, 0, 0.3985]], "relaxed_in": "r²SCAN", "starting_structure": "a calculated one, made by putting other elements into a structure from the Materials Project or the Crystallography Open Database and relaxing it with the learned potential PET-OMat", "before_relaxation": {"space_group": "R-3m", "cell": {"a": 4.015, "c": 26.041}, "sites": [["Li", "3a", 0, 0, 0], ["Sn", "6c", 0, 0, 0.2144], ["As", "6c", 0, 0, 0.3977]]}}, "notes_on_the_results": {"notes": ["Relaxed LiSn₂As₂: space group R-3m, 5 atoms in the primitive cell, 23.83 Å³ per atom, 5.49 g/cm³", "Neighbours: Li has 6 As at 2.86 Å [LiAs₆ octahedron]. Sn has 3 As at 2.69 Å and 3 Sn at 3.38 Å. As has 3 Sn at 2.69 Å and 3 Li at 2.86 Å. The shortest Li–Sn distance is 3.84 Å.", "The strongest bonds, judged by their lengths, form layers, and the shortest contact between those is Sn–Sn at 3.38 Å.", "Formation energy: −0.295 eV per atom, from bcc Li (space group Im-3m), grey Sn (space group Fd-3m) and black As (space group Cmce, not its usual form).", "Magnetism: no moments survive from a start with parallel spins.", "Band gap (r²SCAN): none, so it is a metal. The density of states at the Fermi level, averaged over about 0.1 eV, is 0.31 per eV per atom."]}, "run_times": {"this_calculation": ["The learned potential PET-MAD, first guess at the structure, which DFT may not use (5 atoms): 10 s on 4 vCPUs (Intel Xeon).", "VASP, r²SCAN single point (5 atoms, 49 k-points, spin-polarised, light settings): 74 s on 4 vCPUs (Intel Xeon).", "The learned potential PET-OMat, finite-difference Hessian to precondition DFT's relaxation, 2 runs (5 atoms): 7 to 15 s each on 4 vCPUs (AMD EPYC).", "VASP, r²SCAN relaxation, 2 runs (5 atoms, 4 steps): 3.6 min (242 k-points) and 5.0 min (400 k-points) on 16 vCPUs (AMD EPYC).", "VASP, r²SCAN single point with band energies (5 atoms, 400 k-points, bands at 104 k-points): 2.9 min on 16 vCPUs (AMD EPYC).", "Together these used 3.2 vCPU-hours."]}}